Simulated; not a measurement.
{"formula": "WMnRh6", "space_group": "P4/mmm", "property": "plasma frequency and Fermi velocity", "method": {"name": "r²SCAN", "program": "The DFT code and BoltzTraP2 26.3.1", "known_error": "In our tests on 28 metals, its plasma frequencies missed the measured ones by 13% in the median and were mostly too high, most of all in the magnets Fe and FeSn, at 1.7 and 2.6 times the measured."}, "notes": ["BoltzTraP2 interpolated the bands from 1125 irreducible k-points. The sums over the Fermi surface are at 300 K, without spin–orbit coupling. The plasma frequency is Drude's, unscreened. All electrons are taken to have one mean free path λ, which isn't calculated. Correlations that make electrons heavier are left out.", "These are the figures of the magnetic order that is given, and can change much with that order.", "The remaining notes are on the crystal's structure and ground state.", "r²SCAN can give a metal moments that are too large, or that the real one lacks, and can choose the wrong order."], "values": {"plasma_frequency_eV": 5.45, "rms_fermi_velocity_1e5_m_per_s": 4.91, "resistivity_times_mean_free_path_1e-16_ohm_m2": 8.72, "lowest_plasma_frequency_eV": 4.89, "highest_plasma_frequency_eV": 5.7, "resistivity_times_mean_free_path_along_best_axis_1e-16_ohm_m2": 8.11, "resistivity_times_mean_free_path_along_worst_axis_1e-16_ohm_m2": 10.3, "spin_polarisation_of_current_percent": 4}, "structure": {"cell": {"a": 5.406, "c": 3.814}, "sites": [["W", "1a", 0, 0, 0], ["Mn", "1c", 0.5, 0.5, 0], ["Rh", "2f", 0, 0.5, 0], ["Rh", "4k", 0.2466, 0.2466, 0.5]], "relaxed_in": "r²SCAN", "starting_structure": "a calculated one from the Alexandria database"}, "ground_state": {"method": "r²SCAN", "program": "dft", "energy_above_hull_meV_per_atom": 0, "magnetic_order": "ferromagnetic"}, "notes_on_the_results": {"notes": ["The plasma frequency is 5.70 eV in the ab plane and 4.89 along c, with a root mean square of 5.45.", "The resistivity times λ is 8.11 × 10⁻¹⁶ Ω m² in the ab plane and 10.3 along c, with a harmonic mean of 8.72.", "The mean plasma frequency is 3.94 eV for the majority spin and 3.77 eV for the minority spin, which add in squares. In these sums the two spins have 0.39 and 0.26 states per eV and atom, with root-mean-square velocities of 4.59 and 5.34 × 10⁵ m/s. With one relaxation time, the current's spin polarisation is 4%, in favour of the majority spin."]}, "run_times": {"this_property": ["r²SCAN single point with band energies, 9 runs (8 atoms, 896 k-points, spin-polarised): from 13 s (bands at 80 k-points) to 28 s (bands at 320 k-points) on 16 vCPUs (AMD EPYC), summing to 3.0 min.", "BoltzTraP2, band interpolation and Boltzmann transport, 4 runs (8 atoms, 16 bands): from 7 s (80 irreducible k-points) to 17 s (1,125 irreducible k-points) on 4 vCPUs (AMD EPYC), summing to 42 s.", "Together these used 50 vCPU-minutes."]}}